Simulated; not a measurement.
{"formula": "C20H16Cl2N4O8Pt", "space_group": "P-1", "property": "electric field gradients and quadrupole couplings", "method": {"name": "r²SCAN+rVV10", "program": "dft", "known_error": "In our tests on 74 crystals, 83 quadrupole couplings of various elements lay typically 10% from the measured ones, and within 25% four times in five, though small ones can be far off."}, "notes": ["The gradients are for atoms at rest. Vzz is the tensor's principal value of largest size. A coupling is the size of eQVzz/h, for the isotope's tabulated quadrupole moment Q (Stone, IAEA, INDC(NDS)-0833, 2021). A site's number counts its element's sites in the structure's order.", "Spin–orbit coupling is left out, which can move the gradients at and beside Pt. In our tests it moved some heavy elements' by next to nothing, and Bi's in Bi₂Se₃ by over half.", "Our tests had no ²H, and no ¹⁴N in a molecule. Where water or a CH₃, NH₃ or NH₄ group turns, a measured coupling is an average, and can be far smaller.", "The remaining notes are on the crystal's structure and ground state.", "In a crystal of molecules, the gap in r²SCAN+rVV10 was typically 35 to 45% narrower than by G₀W₀ in our tests.", "With spin–orbit coupling a gap in r²SCAN+rVV10 is usually too narrow, so it needn't be nearer the real one than the gap without."], "caution": "Some of these results are doubtful; see the notes after them.", "structure": {"cell": {"a": 7.684, "b": 8.562, "c": 9.003, "alpha": 73.1, "beta": 86.58, "gamma": 64.17}, "sites": [["N", "2i", 0.1041, 0.8888, 0.8245], ["N", "2i", 0.1983, 0.0952, 0.925], ["H", "2i", 0.0325, 0.6729, 0.8895], ["H", "2i", 0.1133, 0.5963, 0.6424], ["H", "2i", 0.2481, 0.772, 0.4395], ["H", "2i", 0.247, 0.1549, 0.121], ["H", "2i", 0.307, 0.0147, 0.498], ["H", "2i", 0.3766, 0.188, 0.5769], ["H", "2i", 0.4429, 0.3131, 0.9925], ["H", "2i", 0.4989, 0.3419, 0.7124], ["Pt", "1a", 0, 0, 0], ["C", "2i", 0.0857, 0.7504, 0.7979], ["C", "2i", 0.1358, 0.7059, 0.6602], ["C", "2i", 0.1912, 0.9769, 0.7202], ["C", "2i", 0.2119, 0.8036, 0.5485], ["C", "2i", 0.2435, 0.9384, 0.5804], ["C", "2i", 0.2437, 0.0943, 0.777], ["C", "2i", 0.2748, 0.1674, 0.0002], ["C", "2i", 0.3503, 0.1834, 0.6971], ["C", "2i", 0.3861, 0.2543, 0.928], ["C", "2i", 0.4191, 0.2676, 0.7726], ["O", "2i", 0.092, 0.5275, 0.1622], ["O", "2i", 0.2521, 0.5154, 0.3855], ["O", "2i", 0.3311, 0.247, 0.3153], ["O", "2i", 0.4223, 0.4717, 0.1617], ["Cl", "2i", 0.2744, 0.4417, 0.2558]], "relaxed_in": "r²SCAN+rVV10", "starting_structure": "a measured one from the Crystallography Open Database"}, "values": {"sites": {"N1": {"Vzz_1e21_V_per_m2": -2.97, "asymmetry": 0.29, "isotope": "14N", "quadrupole_coupling_size_MHz": 1.47, "highest_NQR_line_MHz": 1.21}, "N2": {"Vzz_1e21_V_per_m2": -2.88, "asymmetry": 0.41, "isotope": "14N", "quadrupole_coupling_size_MHz": 1.42, "highest_NQR_line_MHz": 1.21}, "H1": {"Vzz_1e21_V_per_m2": 2.76, "asymmetry": 0.07, "isotope": "2H", "quadrupole_coupling_size_MHz": 0.191, "highest_NQR_line_MHz": 0.147}, "H2": {"Vzz_1e21_V_per_m2": 2.85, "asymmetry": 0.03, "isotope": "2H", "quadrupole_coupling_size_MHz": 0.197, "highest_NQR_line_MHz": 0.149}, "H3": {"Vzz_1e21_V_per_m2": 2.84, "asymmetry": 0.03, "isotope": "2H", "quadrupole_coupling_size_MHz": 0.196, "highest_NQR_line_MHz": 0.148}, "H4": {"Vzz_1e21_V_per_m2": 2.79, "asymmetry": 0.06, "isotope": "2H", "quadrupole_coupling_size_MHz": 0.193, "highest_NQR_line_MHz": 0.148}, "H5": {"Vzz_1e21_V_per_m2": 2.81, "asymmetry": 0.08, "isotope": "2H", "quadrupole_coupling_size_MHz": 0.194, "highest_NQR_line_MHz": 0.149}, "H6": {"Vzz_1e21_V_per_m2": 2.77, "asymmetry": 0.07, "isotope": "2H", "quadrupole_coupling_size_MHz": 0.192, "highest_NQR_line_MHz": 0.147}, "H7": {"Vzz_1e21_V_per_m2": 2.73, "asymmetry": 0.05, "isotope": "2H", "quadrupole_coupling_size_MHz": 0.189, "highest_NQR_line_MHz": 0.144}, "H8": {"Vzz_1e21_V_per_m2": 2.79, "asymmetry": 0.02, "isotope": "2H", "quadrupole_coupling_size_MHz": 0.193, "highest_NQR_line_MHz": 0.146}, "Pt": {"Vzz_1e21_V_per_m2": null}, "C1": {"Vzz_1e21_V_per_m2": -3.35, "asymmetry": 0.84}, "C2": {"Vzz_1e21_V_per_m2": 3.36, "asymmetry": 0.17}, "C3": {"Vzz_1e21_V_per_m2": -2.43, "asymmetry": 0.54}, "C4": {"Vzz_1e21_V_per_m2": 3.91, "asymmetry": 0.03}, "C5": {"Vzz_1e21_V_per_m2": 3.14, "asymmetry": 0.24}, "C6": {"Vzz_1e21_V_per_m2": -2.46, "asymmetry": 0.61}, "C7": {"Vzz_1e21_V_per_m2": -3.12, "asymmetry": 0.84}, "C8": {"Vzz_1e21_V_per_m2": 3.22, "asymmetry": 0.27}, "C9": {"Vzz_1e21_V_per_m2": 3.42, "asymmetry": 0.23}, "C10": {"Vzz_1e21_V_per_m2": 4.13, "asymmetry": 0.05}, "O1": {"Vzz_1e21_V_per_m2": 19.5, "asymmetry": 0.01, "isotope": "17O", "quadrupole_coupling_size_MHz": 12.1, "highest_NQR_line_MHz": 3.63}, "O2": {"Vzz_1e21_V_per_m2": 19.5, "asymmetry": 0.02, "isotope": "17O", "quadrupole_coupling_size_MHz": 12.1, "highest_NQR_line_MHz": 3.62}, "O3": {"Vzz_1e21_V_per_m2": 19.8, "asymmetry": 0.03, "isotope": "17O", "quadrupole_coupling_size_MHz": 12.3, "highest_NQR_line_MHz": 3.68}, "O4": {"Vzz_1e21_V_per_m2": 19.5, "asymmetry": 0.02, "isotope": "17O", "quadrupole_coupling_size_MHz": 12.0, "highest_NQR_line_MHz": 3.61}, "Cl": {"Vzz_1e21_V_per_m2": 0.62, "asymmetry": 0.59, "Vzz_axis": "towards a neighbouring O", "isotope": "35Cl", "quadrupole_coupling_size_MHz": 1.23, "highest_NQR_line_MHz": 0.647}}}, "ground_state": {"method": "r²SCAN+rVV10", "program": "dft", "energy_above_hull_meV_per_atom": 545, "magnetic_order": "none"}, "notes_on_the_results": {"notes": ["In 10²¹ V/m², Vzz comes out as +18.2 (asymmetry 0.45) at Pt. That isn't given as a value, since it's what is left of large parts that cancel, on which our codes have disagreed.", "By Löwdin's projections, Cl's p orbital along the axis of Vzz holds 1.01 electrons, and the two across it 1.01 each on average. These counts move charge from anions to cations, so they compare only between sites with like neighbours, and to about 0.03 electron. In our tests an imbalance of under 0.2 electron followed the gradient poorly.", "Where the asymmetry is near 1, Vzz's sign and axis say little."]}, "run_times": {"this_property": ["r²SCAN+rVV10 single point with electric field gradients (51 atoms, 100 k-points): 24 s on 16 vCPUs (AMD EPYC).", "r²SCAN+rVV10 single point (51 atoms, 100 k-points): 46 s on 16 vCPUs (AMD EPYC).", "Together these used 19 vCPU-minutes."]}}